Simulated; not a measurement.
{"formula": "LaGd3O4Cl4", "space_group": "Amm2", "property": "Bader charges", "method": {"name": "r²SCAN, with Bader's analysis of the density", "program": "our DFT code", "known_error": "In our tests on over 100 crystals, our DFT code's and VASP's mean charges of an element differed by 0.01 e in the median, and by about 0.3 e at most, in perchlorates, where our DFT code's match a calculation with all the electrons."}, "notes": ["A Bader charge is not an oxidation state: in a salt it's usually smaller, and in an alloy it also counts how the atoms share the space.", "Our own script averages the atoms' charges, and gives any maximum of the density on a bond between two like atoms of a non-metal or metalloid to those atoms.", "The remaining notes are on the crystal's structure and ground state.", "The gap in r²SCAN is typically 20 to 30% too narrow, by our tests.", "r²SCAN can choose the wrong magnetic order, or give one to a crystal that really has none."], "caution": "The crystal's structure or ground state is in some doubt; see the notes after the results.", "structure": {"cell": {"a": 3.976, "b": 7.954, "c": 13.685}, "sites": [["La", "2a", 0, 0, 0], ["Gd", "2a", 0, 0, 0.4911], ["Gd", "4e", 0.5, 0.2499, 0.8249], ["O", "2b", 0.5, 0, 0.408], ["O", "2b", 0.5, 0, 0.9073], ["O", "4d", 0, 0.2454, 0.4075], ["Cl", "2a", 0, 0, 0.2262], ["Cl", "2a", 0, 0, 0.7268], ["Cl", "4e", 0.5, 0.2415, 0.5949]], "relaxed_in": "r²SCAN", "starting_structure": "a calculated one from the Materials Project"}, "values": {"mean_charges_e": {"La": 2.12, "Gd": 2.14, "O": -1.35, "Cl": -0.79}, "mean_basin_volumes_Å3": {"La": 18.4, "Gd": 15.3, "O": 12.3, "Cl": 25.7}}, "ground_state": {"method": "r²SCAN", "program": "our DFT code", "energy_above_hull_meV_per_atom": 8, "magnetic_order": "ferrimagnetic", "kind_of_order_is_decided_in_this_method": false}, "notes_on_the_results": {"notes": ["The remaining notes are on the crystal's structure and ground state.", "The magnetic order is undecided, since the lowest states are too close to rank with confidence."]}, "run_times": {"this_property": ["Our DFT code, r²SCAN single point with Bader charges (12 atoms, 168 k-points, spin-polarised): 2.9 min on 4 vCPUs (Intel Xeon)."]}}